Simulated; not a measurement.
{"formula": "Ca3Co4P4", "space_group": "I-43m", "property": "surface energy and work function", "of": {"face": "(1 1 0)", "terminations": ["Co, with P at 0.50 Å beneath it as cut", "CaCo2P2, with Co at 1.32 Å beneath it as cut"]}, "method": {"name": "r²SCAN on a slab", "program": "dft"}, "notes": ["The cut breaks 17.5 Ca–P (2.85 to 3.36 Å), 11.7 Co–P (2.28 Å) and 8.7 Co–Co (2.65 Å) bonds per nm², for the two new faces together.", "The slab's two sides differ, so its energy and stress are their means, and any pair of numbers is in the order of the terminations.", "The slab is bare and stoichiometric. A learned potential (PET-OMat) chose its cut and starting positions, from which r²SCAN relaxed it, with its middle held.", "The remaining notes are on the crystal's structure and ground state.", "r²SCAN puts the magnetic metals Cr, Fe and Co too low in energy beside many of their compounds, so one that has been made can seem unstable, most of all where that element is among its competing phases.", "r²SCAN can give a metal moments that are too large, or that the real one lacks, and can choose the wrong order."], "caution": "Some of these results are doubtful; see the notes after them.", "values": {"mean_surface_energy_J_per_m2": null, "work_function_eV": null}, "structure": {"cell": {"a": 6.967}, "sites": [["Ca", "6b", 0, 0.5, 0.5], ["Co", "8c", 0.1343, 0.1343, 0.1343], ["P", "8c", 0.315, 0.315, 0.315]], "relaxed_in": "r²SCAN", "starting_structure": "a calculated one from the Alexandria database", "slab": {"atoms": 33, "thickness_A": 14.8, "surface_cell": {"a": 6.03, "b": 6.03, "gamma": 109.5}}}, "ground_state": {"method": "r²SCAN", "program": "dft", "energy_above_hull_meV_per_atom": 42, "magnetic_order": "ferromagnetic", "kind_of_order_is_decided_in_this_method": false}, "notes_on_the_results": {"notes": ["Those differ slightly, which adds to the error of any difference between the runs, and can by itself fail a check.", "The slab, or the cell that it's set against, may not have kept the crystal's state of spins and orbitals. So its figures are unreliable, and none is given as a value.", "The remaining notes are on the crystal's structure and ground state.", "The magnetic order is undecided, since the lowest states are too close to rank with confidence."], "on_the_method": {"known_error": "None applies, since it gives no value."}}, "run_times": {"this_property": ["The learned potential PET-OMat, first guess at the structure, which DFT may not use (11 atoms): 8 s on 4 vCPUs (Intel Xeon).", "The learned potential PET-OMat, screening and relaxations of candidate slabs, 3 runs (at most 96 atoms): from 1.8 min to 2.8 min (both of those: 1 face) on 16 vCPUs, summing to 7.0 min.", "r²SCAN relaxation in a fixed cell, 5 runs (spin-polarised, cell with vacuum): from 2.2 min (33 atoms, 36 k-points, 6 steps) to 10 min (66 atoms, 24 k-points, 5 steps) on 16 vCPUs, summing to 33 min.", "r²SCAN single point, 11 runs (spin-polarised): from 70 s (11 atoms, 1,216 k-points) to 8.1 min (66 atoms, 36 k-points, cell with vacuum) on 16 vCPUs, summing to 37 min.", "r²SCAN relaxation in a fixed cell (33 atoms, 36 k-points, spin-polarised, cell with vacuum, 5 steps): 18 min on 16 vCPUs (AMD EPYC).", "Together these used 25 vCPU-hours.", "These runs were for 6 cuts of its faces together."]}}